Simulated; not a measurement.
{"formula": "Ta2Se3", "space_group": "P2_1/m", "property": "surface energy and work function", "of": {"face": "(1 0 -1)", "termination": "Se, with Se at 0.15 Å and Se at 0.47 Å beneath it as cut"}, "method": {"name": "r²SCAN on a slab", "program": "dft", "known_error": "In our r²SCAN tests, work functions were 0.2 eV too low on average and up to 0.7 (37 faces of 16 crystals), and five elements' mean surface energies within 21% of measurement; compounds' are untested."}, "notes": ["The surface stress is rough: in our test on one face of a metal, it went from 0.8 to 1.9 N/m with the mesh and the thickness.", "The cut breaks 5.9 Ta–Se (3.07 Å) bonds per nm², for the two new faces together.", "The slab is bare and stoichiometric. A learned potential (PET-OMat) chose its cut and starting positions, from which r²SCAN relaxed it. A reconstruction may have been missed, and no other thickness was tried.", "The values leave out spin–orbit coupling.", "The remaining notes are on the crystal's structure and ground state.", "A real form can lie above another if it is made at high pressure or temperature. DFT can also misrank two forms, as r²SCAN puts rutile above anatase, and hcp Co above bcc."], "caution": "Some of these results are doubtful; see the notes after them.", "values": {"surface_energy_J_per_m2": 0.12, "work_function_eV": 4.56, "tensile_surface_stress_averaged_over_directions_N_per_m": 0.8, "outer_atoms_move_out_from_slab_middle_A": {"Se": -0.06}}, "structure": {"cell": {"a": 6.608, "b": 3.426, "c": 9.281, "beta": 104.53}, "sites": [["Ta", "2e", 0.114, 0.25, 0.1331], ["Ta", "2e", 0.3245, 0.25, 0.5008], ["Se", "2e", 0.525, 0.25, 0.2953], ["Se", "2e", 0.7289, 0.25, 0.0125], ["Se", "2e", 0.9667, 0.25, 0.6579]], "relaxed_in": "r²SCAN", "starting_structure": "a calculated one from the Materials Project", "slab": {"atoms": 30, "thickness_A": 17.9, "surface_cell": {"a": 3.43, "b": 9.95, "gamma": 90.0}}}, "ground_state": {"method": "r²SCAN", "program": "dft", "energy_above_hull_meV_per_atom": 19, "magnetic_order": "none"}, "notes_on_the_results": {"notes": ["The surface energy is so low that long-range dispersion forces, which r²SCAN lacks, may add much to it.", "The atoms of so soft a crystal can stay where the learned potential left them, with forces under the limit, so the outer atoms' moves are unsure.", "The remaining notes are on the crystal's structure and ground state.", "Another structure of this formula, one built by analogy with a form of Nb₂Te₃, in space group C2/m, lies 6 meV per atom below the crystal."]}, "run_times": {"this_property": ["The learned potential PET-OMat, screening and relaxations of candidate slabs (at most 112 atoms, 13 faces): 2.6 min on 16 vCPUs (Intel Xeon).", "r²SCAN relaxation in a fixed cell (30 atoms, 44 k-points, cell with vacuum, 4 steps): 1.9 min on 16 vCPUs (AMD EPYC).", "r²SCAN single point, 2 runs: 15 s (10 atoms, 1,056 k-points) and 71 s (30 atoms, 96 k-points, cell with vacuum) on 16 vCPUs (AMD EPYC).", "Together these used 94 vCPU-minutes."]}}